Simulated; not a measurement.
{"formula": "InPuO4(OH)2", "space_group": "P-1", "property": "relaxed structure and formation energy", "method": {"name": "r²SCAN", "program": "dft", "known_error": "On compounds of Pa to Cm in our tests, with or without rVV10, it missed over 50 measured formation enthalpies by 0.07 to 0.08 eV per atom and 147 volumes by 2.2% on average."}, "notes": ["A learned potential took the relaxation's first steps, and DFT finished it. No distortion of lower symmetry was looked for, except any that an order of spins or orbitals brings, so the crystal may be unstable against one.", "The values with spin–orbit coupling rest on a further run, with no atom moved and the spins started along c. All the others leave it out. With Pa to Cm we haven't tested the coupling's effect on the formation energy against measurement, and it can differ much between functionals and between programs.", "The hull is built from a list of measured and predicted phases of these elements, in the same method. Most of those were relaxed by a learned potential and then loosely by DFT, which in a few left the potential's cell as it was.", "In our tests the cohesive energies of Th to Cm missed by up to 1 eV per atom.", "The density takes Pu's mass number as 244.", "The formation energy leaves out zero-point energy, which matters with so much hydrogen.", "A label such as O1 counts that element's sites, in the structure's order.", "Our list of phases has no other structure of this formula, so none was compared.", "A partly filled 5f shell has several states in r²SCAN, and a calculation can end in one that is up to 0.1 eV per atom above the lowest, with another gap and another ranking of the magnetic orders.", "The moments on plutonium are the spins alone, without the orbital moment, which opposes the spin and is usually as large or larger. The real moments on plutonium, and their order, may be quite different, or they may vanish.", "Plutonium has no stable isotope, so this crystal is radioactive.", "Its gap is called direct or indirect in the zone of the magnetic cell, which is twice as large as the crystal's primitive cell and folds its bands. r²SCAN puts the filled 5f levels of plutonium too high and the empty ones too low, so the real gap may be much wider than r²SCAN's, as it was by 1.5 to 2 eV in our tests of three dioxides.", "With spin–orbit coupling a gap in r²SCAN is usually too narrow, so it needn't be nearer the real one than the gap without.", "r²SCAN can choose the wrong magnetic order, or give one to a crystal that really has none."], "values": {"formation_energy_eV_per_atom": -1.785, "energy_above_hull_meV_per_atom": 90, "cohesive_energy_eV_per_atom": 4.52, "band_gap_eV": 1.78, "gap_is_direct": false, "least_direct_gap_eV": 1.85, "density_g_per_cm3": 6.56, "volume_Å3_per_atom": 11.57, "magnetic_order": "antiferromagnetic", "kind_of_order_is_decided_in_this_method": true, "net_moment_μB_per_formula_unit": 0.0, "formation_energy_with_spin_orbit_eV_per_atom": -1.836, "band_gap_with_spin_orbit_eV": 1.59, "dimensions_of_bonding": 3, "is_polar": false, "nearest_neighbours_Å": {"O–H": 0.97, "Pu–O": 1.88, "In–O": 2.08}, "neighbours": {"In": "6 O (2 at 2.08, 2 at 2.19 and 2 at 2.21 Å) [InO₆ octahedron]", "Pu": "6 O (4 at 1.88 and 2 at 2.31 Å) [PuO₆ octahedron, uneven bonds]", "O1": "1 H at 0.97 Å, 1 In at 2.08 Å and 1 Pu at 2.31 Å", "O2": "1 Pu at 1.88 Å and 1 In at 2.21 Å", "O3": "1 Pu at 1.88 Å and 1 In at 2.19 Å", "H": "1 O at 0.97 Å, facing 1 O at 2.23 Å (O–H···O 139°)"}, "shortest_distances_of_other_pairs_Å": {"In–Pu": 3.77}, "lowest_mixture_of_other_formulas": [{"formula": "In(OH)3", "space_group": "R-3", "share_of_atoms": 0.35, "formation_energy_eV_per_atom": -1.374, "structure_is_from": "the Materials Project"}, {"formula": "PuO2", "space_group": "Fm-3m", "share_of_atoms": 0.3, "formation_energy_eV_per_atom": -3.581, "structure_is_from": "the Materials Project"}, {"formula": "InO(OH)", "space_group": "Pmn2_1", "share_of_atoms": 0.2, "formation_energy_eV_per_atom": -1.575, "structure_is_from": "the Materials Project"}, {"formula": "O2", "space_group": "C2/m", "share_of_atoms": 0.15, "formation_energy_eV_per_atom": -0.028, "structure_is_from": "the Materials Project"}], "energy_above_that_mixture_meV_per_atom": 90}, "structure": {"cell": {"a": 5.045, "b": 5.172, "c": 5.661, "alpha": 62.98, "beta": 67.63, "gamma": 64.58}, "sites": [["In", "1a", 0, 0, 0], ["Pu", "1h", 0.5, 0.5, 0.5], ["O", "2i", 0.0808, 0.7575, 0.7566], ["O", "2i", 0.2665, 0.5808, 0.2688], ["O", "2i", 0.3993, 0.1394, 0.7311], ["H", "2i", 0.1044, 0.256, 0.2444]], "relaxed_in": "r²SCAN", "before_relaxation": {"source": "a calculated one from the Alexandria database", "space_group": "P-1", "cell": {"a": 5.198, "b": 5.336, "c": 5.745, "alpha": 62.51, "beta": 66.73, "gamma": 64.21}, "sites": [["In", "1a", 0, 0, 0], ["Pu", "1h", 0.5, 0.5, 0.5], ["O", "2i", 0.0908, 0.7563, 0.7567], ["O", "2i", 0.2653, 0.5936, 0.2694], ["O", "2i", 0.3886, 0.149, 0.7316], ["H", "2i", 0.0924, 0.2559, 0.242]]}}, "notes_on_the_results": {"notes": ["The lowest orders that were compared lie within 1 meV per magnetic atom of each other, so in this method the crystal would order only below about 10 K, if at all, unless other pairs of spins couple more strongly.", "Through its 6 O, In shares corners with 6 Pu. Through its 6 O, Pu shares corners with 6 In.", "The formation energy is relative to tetragonal In, distorted δ-Pu (not its usual form, antiferromagnetic in r²SCAN, unlike the real metal), O₂ molecules and H₂ molecules."]}, "run_times": {"relaxation_and_ground_state": ["The learned potential PET-OMat, first guess at the structure, which DFT may not use (10 atoms): 12 s on 4 vCPUs (AMD EPYC).", "r²SCAN single point, 6 runs (10 atoms, 80 k-points): from 14 s (light settings) to 51 s (spin-polarised) on 4 vCPUs (Intel Xeon), summing to 3.1 min.", "r²SCAN single point, 18 runs (spin-polarised): from 5 s (20 atoms, 40 k-points, light settings) to 77 s (20 atoms, 192 k-points) on 16 vCPUs, summing to 6.5 min.", "r²SCAN relaxation (10 atoms, 80 k-points, spin-polarised, 7 steps): 20 s on 16 vCPUs (AMD EPYC).", "r²SCAN single point with band energies, 4 runs (20 atoms, spin-polarised): from 25 s (32 k-points, bands at 13 k-points) to 89 s (192 k-points, bands at 30 k-points) on 16 vCPUs, summing to 3.8 min.", "r²SCAN+SOC single point with band energies, 2 runs (20 atoms, 32 k-points): 1.8 min (bands at 13 k-points) and 18 min (with a search for the band edges over many further k-points) on 16 vCPUs (Intel Xeon).", "Together these used 8.3 vCPU-hours."]}}